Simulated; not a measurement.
{"formula": "Tb", "space_group": "P6_3/mmc", "property": "relaxed structure and ground state", "method": {"name": "PBE+D3", "program": "our DFT code", "in_general": "The crystal is relaxed with density functional theory in our DFT code, a plane-wave PAW code, using PBE+D3, with spin. That is PBE, a GGA functional, with the D3(BJ) correction for dispersion forces. DFT starts from a learned potential's guess (PET-MAD or PET-OMat) where that lies near the starting structure, and from the starting structure too where the guess goes far. A few collinear magnetic orders are tried wherever a moment survives, and the relaxation keeps the starting symmetry unless such an order lowers it. All this is at 0 K, for perfectly ordered crystals, without zero-point energy, spin–orbit coupling or a Hubbard U.", "caveats": ["Holding 4f in the core can leave false steps in formation energy against La and Lu, which keep it in the valence. We haven't measured them in PBE+D3. A frozen 4f shell overstates the lanthanides' contraction. In our r²SCAN tests against measured cells, insulators' volumes were typically 2% too large with Pr or Nd and 1 to 2% too small with Dy to Tm, against 0.5% too large with Y, La or Lu.", "Our PAW files hold the 4f electrons of Tb in the core, as those of a trivalent ion, so its 4f moments and levels are left out unless a method treats that shell by name."]}, "notes": ["Tb is calculated as trivalent, with its 4f electrons held in the core, so their moment and levels are left out. Its PAW file is pslibrary's, regenerated by Quantum ESPRESSO 7.5's atomic code with an added f projector that was set by agreement with VASP.", "Holding 4f in the core can leave false steps in formation energy against La and Lu, which keep it in the valence. We haven't measured them in PBE+D3. A frozen 4f shell overstates the lanthanides' contraction. In our r²SCAN tests against measured cells, insulators' volumes were typically 2% too large with Pr or Nd and 1 to 2% too small with Dy to Tm, against 0.5% too large with Y, La or Lu."], "structure": {"cell": {"a": 3.57, "c": 5.604}, "sites": [["Tb", "2c", "1/3", "2/3", 0.25]], "relaxed_in": "PBE+D3", "starting_structure": "a measured one from the Crystallography Open Database", "before_relaxation": {"space_group": "P6_3/mmc", "cell": {"a": 3.601, "c": 5.694}, "sites": [["Tb", "2c", "1/3", "2/3", 0.25]]}}, "values": {"volume_Å3_per_atom": 30.93, "density_g_per_cm3": 8.53, "formation_energy_eV_per_atom": 0.0, "band_gap_eV": 0.0, "magnetic_order_without_4f_moments": "none"}, "measured": ["Measured at an unlisted temperature: a = 3.601 Å and c = 5.694 Å (Spedding et al., Acta Crystallographica, 1956; COD 9010992). The relaxed volume is 3.3% smaller."], "notes_on_the_results": {"notes": ["Relaxed Tb: space group P6_3/mmc, 2 atoms in the primitive cell, 30.93 Å³ per atom, 8.53 g/cm³", "Neighbours: Tb has 12 Tb (6 at 3.48 and 6 at 3.57 Å) [anticuboctahedron].", "Formation energy: 0.000 eV per atom, from hcp Tb (space group P6_3/mmc).", "Magnetism: no moments. No lower state came from starting with parallel or opposed spins. Tb's 4f moment is left out, since its 4f electrons are held in the core.", "Band gap (PBE+D3): none, so it is a metal. The density of states at the Fermi level, averaged over about 0.1 eV, is 1.79 per eV per atom."]}, "run_times": {"this_calculation": ["Our DFT code, PBE+D3 single point, 6 runs: from 3 s (2 atoms, 196 k-points, spin-polarised) to 29 s (4 atoms, 576 k-points, spin-polarised, light settings) on 4 vCPUs (Intel Xeon), summing to 77 s.", "Our DFT code, PBE+D3 relaxation, 2 runs (2 atoms, 4 steps): 10 s (1,764 k-points) and 18 s (4,332 k-points) on 4 vCPUs (Intel Xeon).", "Our DFT code, PBE+D3 single point with band energies (2 atoms, 847 k-points, bands at 259 k-points): 4 s on 4 vCPUs (Intel Xeon).", "s-dftd3, D3 dispersion energies at several volumes (2 atoms): 1 s on 4 vCPUs (Intel Xeon).", "Together these used 7.3 vCPU-minutes."]}}